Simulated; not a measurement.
{"formula": "Ba3Ga3NbSi2O14", "space_group": "P321", "property": "relaxed structure and formation energy", "method": {"name": "r²SCAN", "program": "dft", "known_error": "On oxides and halides in our tests, it missed measured formation enthalpies by 0.07 eV per atom and volumes by 1% on average. Its competing phases and elements may have used any of our builds. Put on one zero, their energies agreed within 0.13 meV per atom in nine of ten, but about one magnetic run in fifty ended in another state."}, "notes": ["A learned potential took the relaxation's first steps, and DFT finished it. No distortion of lower symmetry was looked for, except any that an order of spins or orbitals brings, so the crystal may be unstable against one.", "The hull is built from a list of measured and predicted phases of these elements, in the same method. Most of those were relaxed by a learned potential and then loosely by DFT, which in a few left the potential's cell as it was.", "In our tests the cohesive energies of 22 transition metals missed by 0.4 eV per atom on average, and a compound carries its elements' errors in proportion.", "A label such as O1 counts that element's sites, in the structure's order.", "Our list of phases has no other structure of this formula, so none was compared.", "In a wide-gap oxide of Ti, V, Nb, Ta, Mo or W, the gap in r²SCAN is typically 0 to 15% below the measured edge of absorption, by our tests."], "values": {"formation_energy_eV_per_atom": -2.877, "energy_above_hull_meV_per_atom": 0, "cohesive_energy_eV_per_atom": 5.93, "band_gap_eV": 4.09, "gap_is_direct": false, "least_direct_gap_eV": 4.18, "density_g_per_cm3": 5.03, "volume_Å3_per_atom": 14.27, "magnetic_order": "none", "dimensions_of_bonding": 3, "is_polar": false, "nearest_neighbours_Å": {"Si–O": 1.59, "Ga–O": 1.82, "Nb–O": 1.99, "Ba–O": 2.69}, "neighbours": {"Ba": "8 O at 2.69 to 3.02 Å", "Ga": "4 O (2 at 1.82 and 2 at 1.87 Å) [GaO₄ tetrahedron, angles 105 to 128°]", "Nb": "6 O at 1.99 Å [NbO₆ octahedron]", "Si": "4 O (1 at 1.59 and 3 at 1.65 Å) [SiO₄ tetrahedron, angles 105 to 113°]", "O1": "1 Si at 1.59 Å and 3 Ba at 2.77 Å", "O2": "1 Ga at 1.82 Å, 1 Nb at 1.99 Å (Ga–O–Nb 126°) and 1 Ba at 2.69 Å", "O3": "1 Si at 1.65 Å, 1 Ga at 1.87 Å (Si–O–Ga 133°) and 2 Ba at 2.74 and 3.02 Å"}, "shortest_distances_of_other_pairs_Å": {"Ga–Si": 3.23, "Ga–Nb": 3.4, "Ba–Si": 3.56, "Ba–Nb": 3.68, "Ba–Ga": 3.73, "Ga–Ga": 3.79}, "lowest_mixture_of_other_formulas": [{"formula": "BaGa2Si2O8", "space_group": "P2_1/c", "share_of_atoms": 0.452, "formation_energy_eV_per_atom": -2.789, "structure_is_by_analogy": true}, {"formula": "Ba5Nb4O15", "space_group": "P-3m1", "share_of_atoms": 0.261, "formation_energy_eV_per_atom": -3.21, "structure_is_from": "the Materials Project"}, {"formula": "Ba2Ga2SiO7", "space_group": "P2_1", "share_of_atoms": 0.209, "formation_energy_eV_per_atom": -2.796, "structure_is_by_analogy": true}, {"formula": "BaGa4O7", "space_group": "P6_3/m", "share_of_atoms": 0.078, "formation_energy_eV_per_atom": -2.316, "structure_is_by_analogy": true}], "energy_above_that_mixture_meV_per_atom": -14}, "structure": {"cell": {"a": 8.537, "c": 5.2}, "sites": [["Ba", "3e", 0.4305, 0, 0], ["Ga", "3f", 0.7438, 0, 0.5], ["Nb", "1a", 0, 0, 0], ["Si", "2d", "1/3", "2/3", 0.4805], ["O", "2d", "1/3", "2/3", 0.7872], ["O", "6g", 0.1096, 0.8925, 0.7737], ["O", "6g", 0.1758, 0.701, 0.3549]], "relaxed_in": "r²SCAN", "before_relaxation": {"source": "a calculated one from the Materials Project", "space_group": "P321", "cell": {"a": 8.654, "c": 5.271}, "sites": [["Ba", "3e", 0.4283, 0, 0], ["Ga", "3f", 0.7419, 0, 0.5], ["Nb", "1a", 0, 0, 0], ["Si", "2d", "1/3", "2/3", 0.4806], ["O", "2d", "1/3", "2/3", 0.7861], ["O", "6g", 0.1078, 0.8903, 0.7734], ["O", "6g", 0.1748, 0.6982, 0.3538]]}}, "notes_on_the_results": {"notes": ["Through its 8 O, Ba shares edges with 4 Ba, 1 Nb and 2 Si, and corners with 6 Ga and 2 Si. Through its 4 O, Ga shares corners with 6 Ba, 2 Nb and 2 Si. Through its 6 O, Nb shares edges with 3 Ba, and corners with 6 Ga. Through its 4 O, Si shares edges with 3 Ba, and corners with 3 Ba and 3 Ga.", "The formation energy is relative to bcc Ba, α-Ga, bcc Nb, diamond Si and O₂ molecules.", "The BaGa₂Si₂O₈ in the mixture lies 10 meV per atom below a measured form, which is in space group C2/c (COD 2106371).", "The relaxed crystal is itself among the listed phases, one from the Materials Project, and the Materials Project or the COD lists a sample in its space group.", "No moments survive from a start with parallel spins.", "The band gap is indirect, from K to Γ. The least direct gap lies at a point near k = (0.2, 0.13, 0). Here k is in the reciprocal axes of the conventional cell."]}, "run_times": {"relaxation_and_ground_state": ["The learned potential PET-MAD, first guess at the structure, which DFT may not use (23 atoms): 15 s on 4 vCPUs (AMD EPYC).", "r²SCAN single point, 2 runs (23 atoms): 23 s (36 k-points, spin-polarised) and 30 s (144 k-points) on 4 vCPUs (Intel Xeon 6975P-C).", "r²SCAN relaxation (23 atoms, 36 k-points, 5 steps): 24 s on 4 vCPUs (AMD EPYC).", "r²SCAN single point with band energies, 2 runs (23 atoms, 36 k-points): 25 s (bands at 28 k-points) and 63 s (bands at 58 k-points) on 4 vCPUs (Intel Xeon).", "Together these used 12 vCPU-minutes."]}}